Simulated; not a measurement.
{"series": "on hydroxylated β-Ga₂O₃(010), with 5.8 terminal OH and 5.8 bridging OH per nm²: first GaL₃ binds at O–H and loses L as HL; and in this step the radical OH replaces the grafted group's L, which leaves as a radical", "what_changes": "the ligand L", "about": "These values are gathered from the members' own records, and the series may have further members that aren't given here. A pair of members is compared in the methods that have both. The methods disagree on it if two put it in opposite orders, each by more than any stated margin, and it's otherwise too close to tell if one is within that margin. Signs are counted likewise. A percentage is null where the mean size is within the margin. Agreement between methods doesn't show that they're right.", "quantities": [{"quantity": "the reaction energy, in eV", "methods_and_checks": ["Plane-wave PAW DFT on slabs in the DFT code, with no zero-point terms. A learned potential proposed the structures, r²SCAN+rVV10 converged them, and any other method is a single point on those. This sort of step hasn't been checked against measurements. Where 17 of our saddles' energies from the gas were set against experiments, mostly for small molecules on silicon and metals, r²SCAN+rVV10 was off by 0.38 eV on average (70% of their mean size), and too low in 16. On the same structures the error was 0.30 eV (55%) in rev-vdW-DF2, 0.28 eV (51%) in RPBE. RPBE has no dispersion term, so can put a state that dispersion binds, as it does a large adsorbed molecule, far too high. The methods' agreement is therefore also counted without it."], "members": [{"member": "Et", "note": "Its own record lists a doubt. Its radical was aimed by rule. Its largest rise ends at a product far above its lowest.", "r²SCAN+rVV10": -2.57, "HSE06-D3(BJ)": -2.34, "rev-vdW-DF2": -2.47, "RPBE": -2.67, "ωB97M-V": -2.42}, {"member": "Me", "note": "Its own record lists a doubt.", "r²SCAN+rVV10": -2.29, "HSE06-D3(BJ)": -2.06, "rev-vdW-DF2": -2.18, "RPBE": -2.0, "ωB97M-V": -2.09}], "agreement": {"margin": 0.03, "all methods but RPBE": {"on_each_member's_sign": {"agree": 2, "disagree": 0}, "on_each_pair's_order": {"agree": 1, "disagree": 0}}, "all methods": {"on_each_member's_sign": {"agree": 2, "disagree": 0}, "on_each_pair's_order": {"agree": 1, "disagree": 0}}, "HSE06-D3(BJ) against r²SCAN+rVV10": {"on_each_member's_sign": {"agree": 2, "disagree": 0}, "on_each_pair's_order": {"agree": 1, "disagree": 0}, "mean_difference": 0.23, "mean_absolute_difference_as_percent_of_the_mean_size": 9.5, "mean_absolute_difference_in_changes_between_members_as_percent_of_their_mean_size": 0.0}, "rev-vdW-DF2 against r²SCAN+rVV10": {"on_each_member's_sign": {"agree": 2, "disagree": 0}, "on_each_pair's_order": {"agree": 1, "disagree": 0}, "mean_difference": 0.105, "mean_absolute_difference_as_percent_of_the_mean_size": 4.3, "mean_absolute_difference_in_changes_between_members_as_percent_of_their_mean_size": 3.6}, "ωB97M-V against r²SCAN+rVV10": {"on_each_member's_sign": {"agree": 2, "disagree": 0}, "on_each_pair's_order": {"agree": 1, "disagree": 0}, "mean_difference": 0.175, "mean_absolute_difference_as_percent_of_the_mean_size": 7.2, "mean_absolute_difference_in_changes_between_members_as_percent_of_their_mean_size": 17.9}, "RPBE against r²SCAN+rVV10": {"on_each_member's_sign": {"agree": 2, "disagree": 0}, "on_each_pair's_order": {"agree": 1, "disagree": 0}, "mean_difference": 0.095, "mean_absolute_difference_as_percent_of_the_mean_size": 8.0, "mean_absolute_difference_in_changes_between_members_as_percent_of_their_mean_size": 139.3}}}]}